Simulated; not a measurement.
{"formula": "Au14InSb", "space_group": "Amm2", "property": "Mössbauer parameters", "of": {"nucleus": "197Au"}, "method": {"name": "r²SCAN", "program": "dft", "known_error": "Those of linear gold(I) were 11 to 38% too small, and those of square-planar gold(III) up to 1.9 mm/s off, most of all where the measured one is near zero."}, "notes": ["Spin–orbit coupling is left out, which can move the gradients at and beside Au, In and Sb. In our tests it moved some heavy elements' by next to nothing, and Bi's in Bi₂Se₃ by over half.", "Where the asymmetry is near 1, the signs and Vzz's axis say little."], "caution": "Some of these results are doubtful; see the notes after them.", "structure": {"cell": {"a": 9.407, "b": 6.527, "c": 9.569}, "sites": [["Au", "2a", 0, 0, -0.0117], ["Au", "2a", 0, 0, 0.5], ["Au", "4c", 0.2405, 0, 0.6887], ["Au", "4c", 0.2538, 0, 0.1847], ["Au", "4d", 0, 0.2355, 0.2424], ["Au", "4e", 0.5, 0.2372, 0.7623], ["Au", "8f", 0.2429, 0.2495, 0.9357], ["In", "2b", 0.5, 0, 1.0134], ["Sb", "2b", 0.5, 0, 0.5031]], "relaxed_in": "r²SCAN", "starting_structure": "a calculated one from the Alexandria database"}, "values": {"sites": {"Au1": {"isomer_shift_mm_per_s": null, "quadrupole_splitting_mm_per_s": -0.3, "Vzz_1e21_V_per_m2": -2.77, "asymmetry": 0.26, "Vzz_axis": "along a"}, "Au2": {"isomer_shift_mm_per_s": null, "quadrupole_splitting_mm_per_s": 0.53, "Vzz_1e21_V_per_m2": 4.8, "asymmetry": 0.51, "Vzz_axis": "along b"}, "Au3": {"isomer_shift_mm_per_s": null, "quadrupole_splitting_mm_per_s": 0.55, "Vzz_1e21_V_per_m2": 4.69, "asymmetry": 0.81, "Vzz_axis": "towards a neighbouring Sb"}, "Au4": {"isomer_shift_mm_per_s": null, "quadrupole_splitting_mm_per_s": 0.11}, "Au5": {"isomer_shift_mm_per_s": null, "quadrupole_splitting_mm_per_s": 0.29, "Vzz_1e21_V_per_m2": 2.54, "asymmetry": 0.61, "Vzz_axis": "at 42° to its shortest bond (to Au)"}, "Au6": {"isomer_shift_mm_per_s": null, "quadrupole_splitting_mm_per_s": -1.08, "Vzz_1e21_V_per_m2": -10.0, "asymmetry": 0.25, "Vzz_axis": "along a"}, "Au7": {"isomer_shift_mm_per_s": null, "quadrupole_splitting_mm_per_s": -0.62, "Vzz_1e21_V_per_m2": -5.84, "asymmetry": 0.21, "Vzz_axis": "at 60° to its shortest bond (to Au)"}}}, "ground_state": {"method": "r²SCAN", "program": "dft", "energy_above_hull_meV_per_atom": 61, "magnetic_order": "none"}, "notes_on_the_results": {"notes": ["The parameters are for atoms at rest. Velocities are for the γ ray of 77.3 keV. The splitting has the sign of eQVzz, for the ground level's tabulated quadrupole moment Q of +547 mb (Stone, IAEA, INDC(NDS)-0833, 2021). A site's number counts its element's sites in the structure's order.", "At Au1 the isomer shift comes out as −0.90 mm/s.", "At Au1, a coarser mesh of k-points changes the quadrupole splitting by 0.03 mm/s.", "At Au2 the isomer shift comes out as −0.77 mm/s.", "At Au2, a coarser mesh of k-points changes the quadrupole splitting by 0.05 mm/s.", "At Au3 the isomer shift comes out as −0.94 mm/s.", "At Au3, a coarser mesh of k-points changes the quadrupole splitting by 0.05 mm/s.", "At Au4 the isomer shift comes out as −0.64 mm/s.", "At Au4, a coarser mesh of k-points changes the quadrupole splitting by 0.05 mm/s.", "So its gradient, in 10²¹ V/m², isn't given as a value: Vzz = +0.99 at 55° to its shortest bond (to In) and η = 0.23.", "At Au5 the isomer shift comes out as −0.85 mm/s.", "At Au5, a coarser mesh of k-points changes the quadrupole splitting by 0.04 mm/s.", "At Au6 the isomer shift comes out as +0.71 mm/s.", "At Au7 the isomer shift comes out as −0.25 mm/s.", "By Löwdin's projections in the DFT code, Au2's d orbitals hold 9.78 electrons, and dxy + dx²−y² − (dxz + dyz)/2 − dz² is −0.01, with z along the axis of Vzz; Au6's d orbitals hold 9.72 electrons, and dxy + dx²−y² − (dxz + dyz)/2 − dz² is −0.05, with z along the axis of Vzz; Au7's d orbitals hold 9.75 electrons, and dxy + dx²−y² − (dxz + dyz)/2 − dz² is −0.01, with z along the axis of Vzz. These counts move charge from anions to cations, so they compare only between sites with like neighbours, and to about 0.03 electron. A positive imbalance makes Vzz more positive, but uneven p orbitals, which aren't counted, often outweigh it.", "The isomer shift is against a source in Pt, from the density at the nucleus by a straight line that is fitted to the measured shifts of 12 sites. It misses those by nearly a fifth of their range, so the shift isn't given as a value."]}, "run_times": {"this_property": ["r²SCAN single point with electric field gradients (16 atoms, 847 k-points): 2.2 min on 16 vCPUs (Intel Xeon).", "r²SCAN single point with electric field gradients on a coarser k-mesh as a check (16 atoms, 360 k-points): 3.8 min on 4 vCPUs (Intel Xeon).", "r²SCAN single point (16 atoms, 864 k-points): 2.2 min on 16 vCPUs (Intel Xeon).", "Together these used 85 vCPU-minutes."]}}